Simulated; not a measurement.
{"formula": "Sr2Ge", "space_group": "Fm-3m", "property": "band gap under pressure", "method": {"name": "r²SCAN, from cells of slightly less and more volume with the shape and atoms relaxed, at 0 K", "program": "dft", "known_error": "In our tests of r²SCAN on nine mostly stiff crystals without moments, the gap's dE/d ln V was on average 1.0 eV from the measured one and its dE/dP 7 meV per GPa, though a soft crystal's error per GPa can be many times that."}, "structure": {"cell": {"a": 7.646}, "sites": [["Sr", "8c", 0.25, 0.25, 0.25], ["Ge", "4a", 0, 0, 0]], "relaxed_in": "r²SCAN", "starting_structure": "a calculated one from the Alexandria database"}, "values": {"gap_slope_with_pressure_meV_per_GPa": -43.1, "gap_slope_with_log_volume_eV": 1.3, "least_direct_gap_slope_with_log_volume_eV": 1.3, "hydrostatic_bulk_modulus_GPa": 30.1}, "ground_state": {"method": "r²SCAN", "program": "dft", "energy_above_hull_meV_per_atom": 7, "band_gap_eV": 0.56, "magnetic_order": "none"}, "notes_on_the_results": {"notes": ["With 2% less and more volume (steps of 0.02 in ln V), and the shape and atoms relaxed, the pressure changes by +0.63 and −0.58 GPa, which is a bulk modulus of 30.1 GPa.", "The r²SCAN gap changes by −27 meV when squeezed and by +25 meV when stretched, so dE/d ln V is 1.30 eV and dE/dP is −43.1 meV per GPa.", "The gap stays direct, so the least direct gap has nearly the same slope.", "The remaining notes are on the crystal's structure and ground state.", "The crystal lies 7 meV per atom above another structure of this formula, a measured one (COD 1520914) in space group Pnma.", "At its size, the gap in r²SCAN is typically 20 to 40% too narrow, by our tests, and can be under half the real one."]}, "run_times": {"this_property": ["r²SCAN relaxation in a fixed cell, 3 runs (3 atoms, 7×7×7 k-mesh, 1 step): 4 to 5 s each on 4 vCPUs (AMD EPYC), summing to 14 s.", "r²SCAN single point with band energies, 3 runs (3 atoms, 6×6×6 k-mesh): from 4 s to 6 s (both of those: bands at 22 k-points) on 4 vCPUs (AMD EPYC), summing to 15 s.", "Together these used 1.9 vCPU-minutes."]}}